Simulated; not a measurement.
{"subject": "SiGe with N on 3.7% of the Ge sites (8.7×10²⁰ cm⁻³)", "series": ["Dopants on 3.7% of the Ge sites of SiGe (8.7×10²⁰ cm⁻³)", "N on Ge in SiGe"], "host": {"name": "SiGe", "space_group": "F-43m", "conventional_vectors_ang": {"a": [5.547, 0.0, 0.0], "b": [0.0, 5.547, 0.0], "c": [0.0, 0.0, 5.547]}, "about": "Its lattice was relaxed beforehand in our DFT code, with r²SCAN. It's an ordered model of an alloy whose real crystals are usually disordered.", "conduction_edge_at": "0.83 of the way from Γ to X", "valence_edge_at": "Γ"}, "cell": {"about": "One neutral dopant in a periodic cell with the undoped lattice, so the dopants form an ordered array, all of them substitutional, with no pairs, clusters or compensating defects. It doesn't show whether so much can be dissolved, or how much of it would be active in a real sample. In particular, one neutral dopant can't form a negative DX centre by taking another's electron.", "formula": "Ge26Si27N", "nearest_dopants_apart_ang": 11.8, "vectors_ang": [[0.0, 8.32, 8.32], [8.32, 0.0, 8.32], [8.32, 8.32, 0.0]]}, "structure": {"method": "r²SCAN in VASP 6.6.1 (our patched build), on a k-mesh of 3×3×3, through Γ, with our own optimiser. PBEsol first relaxed 6 starts with no symmetry in a cell of 64 atoms: the dopant on its site, with its neighbours moved out or in, with a bond broken in either of two ways, and shaken. r²SCAN then relaxed the lowest few there, each with the symmetry that it nearly had, and the best once more with no symmetry and a bond stretched. The lowest, and up to three others that might be lower at this concentration, were then relaxed in this cell. A form with less symmetry is taken only if it's lower by about 0.03 eV. In r²SCAN, a dopant whose valence differs from the replaced atom's began with a moment, and unless one is given lost it, or was lower without it. A hybrid's own relaxation, which wasn't run, might trap a carrier that this leaves free.", "site": "Ge site, beside 4 Si", "point_group": "3m", "keeps_the_site's_symmetry": false, "dopant's_move_ang": 0.59, "bonds_ang": ["Si 1.859", "Si 1.859", "Si 1.859", "Si 3.192"], "moment_bohr_magnetons": 0.97, "the_replaced_atom's_bonds_ang": ["Si 2.402", "Si 2.402", "Si 2.402", "Si 2.402"], "atoms_near_the_dopant_ang": ["N 0.000 0.000 0.000", "Si 1.368 -0.891 -0.891", "Si -0.891 1.368 -0.891", "Si -0.891 -0.891 1.368", "Si 1.843 1.843 1.843", "Ge -2.416 -2.416 0.298", "Ge -2.416 0.298 -2.416", "Ge 0.298 -2.416 -2.416", "Ge 0.344 -2.350 3.004", "Ge 0.344 3.004 -2.350", "Ge -2.350 0.344 3.004", "Ge -2.350 3.004 0.344", "Ge 3.004 0.344 -2.350", "Ge 3.004 -2.350 0.344", "Si -1.082 -1.082 -3.856", "Si -1.082 -3.856 -1.082", "Si -3.856 -1.082 -1.082"], "other_forms": [{"energy_over_it_eV": 0.22, "site": "Ge site, beside 4 Si", "point_group": "-43m", "keeps_the_site's_symmetry": true, "dopant's_move_ang": 0.0, "bonds_ang": ["Si 2.070", "Si 2.070", "Si 2.070", "Si 2.070"]}], "notes": ["Another site or form lies close, and the other methods might prefer it."]}, "lattice_strain": {"method": "r²SCAN in VASP 6.6.1 (our patched build): the doped cell's stress, less the undoped cell's and corrected for the plane waves' cutoff and the forces left on its atoms, over the host's stiffness. This is the strain that would free the cell, to first order, averaged over the dopant's orientations. It includes the free carriers' own effect. The bands below are at the undoped lattice, and the gap's further change is the undoped host's under this strain, in r²SCAN.", "known_error": "Against measured lattices, for 17 dopants in Si, Ge, diamond, GaAs, GaSb and two oxides, the median error in the strain over the dopants' density was 0.25 Å³, or 9%, with every sign right, which passed our check. In those oxides, Nb's in SrTiO₃ was 1% too large, and Sn's in In₂O₃ 37% too small. It has no layered host.", "mean_linear_strain_percent": -0.528, "linear_strain_over_the_dopants'_density_ang3": -6.08, "gap's_further_change_eV": -0.024}, "bands": {"method": "Each method is a self-consistent run in VASP 6.6.1 (our patched build) on the structure above, with a Gaussian smearing of 0.08 eV and no spin–orbit coupling. Our own script unfolds its orbitals by projecting them on the host's Bloch states. A doped cell's band edge is where most of the weight of the host's edge state has gone, so the dopant's own states may lie in the gap beyond it. Where the dopant splits degenerate states, an edge or valley is the mean of those that fold onto one k-point of the cell. Changes are from the same cell with no dopant, and an edge's own shift is against the mean potential at the cores of the host's atoms beyond the dopant's neighbours. A share on an atom is that of the weight within all the atoms' spheres. Carriers count as free where over half of their orbital (or 35%, if that gives a whole number of them) lies on the host's few states nearest the edge, or nearly all on its nearest dozen, and the edge itself holds some. Two filled orbitals that share one such state evenly count as one. The plane waves reach 430 eV, with the PAW files Ge_GW, N_GW and Si_GW. Levels are from the doped cell's valence edge, and their ranges are over the k-points that were run. The dopant's own are the states with over a quarter of their weight on it, within the energies that were looked at. For these levels, an edge that isn't well defined is taken as the undoped cell's, aligned by the potential at the cores, or, in a cell with no free carriers or partly filled band, as its lowest empty level, if that is higher.", "known_error": "Which of a dopant's carriers are bound, and its own levels, weren't checked against measurements, and one dopant in a cell can't be a mixture of charge states. Mo on 6.25% of In₂O₃'s In sites has no free electrons here in HSE06, though measured Mo-doped films have 2 to 5×10²⁰ cm⁻³. In our tests on F in ZnO and Al in Si, a cutoff of 620 eV with finer grids moved the meta-GGAs' change of gap, Fermi level and mass by at most 1%. For Al in 54 atoms of Si, a finer k-mesh moved HSE06's by 3%, 1% and under 1%. The array's shape matters. For 147 dopants in two shapes of cell, scaled to one concentration, r²SCAN's change of gap differed by a median of 0.012 eV (28% of it), and for one in ten by over 0.04 eV, or more than its own size.", "HSE06, a screened hybrid": {"k_mesh": "2×2×2, through Γ", "spin": "It was started with a moment, and the array's moments are all parallel. An edge's level is the two spins' mean.", "outcome": "It gives no free carriers.", "moment_bohr_magnetons": {"cell": 0.99, "in_the_dopant's_sphere": 0.06, "in_its_neighbours'": 0.24}, "undoped_gap_eV": 1.1, "gap_change_eV": -0.017, "conduction_edge": {"shift_eV": -0.066, "weight_kept_percent": 56, "on_the_dopant_percent": 2.6, "split_in_the_majority_spin_between": [{"shift_eV": -0.128, "weight_percent": 56}, {"shift_eV": 0.228, "weight_percent": 31}], "minority_spin_over_majority_eV": 0.124}, "valence_edge": {"shift_eV": -0.049, "weight_kept_percent": 85, "on_the_dopant_percent": 1.6, "minority_spin_over_majority_eV": -0.008}, "gap_between_the_cell's_filled_and_empty_bands_at_the_k_points_run_eV": 0.173, "next_valleys": [{"band": "conduction", "at": "L", "from_the_edge_when_undoped_eV": 0.43, "change_eV": 0.107}], "impurity_bands_in_the_gap": [{"spin": "minority", "range_at_its_few_k_points_eV": [0.23, 1.18], "on_the_dopant_percent": 8, "on_its_neighbours_percent": 29, "can_hold_electrons": 1}], "energies_looked_at_eV": [-1.1, 2.7], "notes": ["The cell's own gap is narrower than that between these edges, since other states lie between them.", "Its k-mesh is too coarse to give a wide band's mean level or filling, and may part one such band into several entries."]}, "r²SCAN, a meta-GGA": {"k_mesh": "6×6×6, through Γ", "spin": "It was started with a moment, and the array's moments are all parallel. An edge's level is the two spins' mean.", "outcome": "It gives no free carriers.", "moment_bohr_magnetons": {"cell": 0.98, "in_the_dopant's_sphere": 0.07, "in_its_neighbours'": 0.25}, "undoped_gap_eV": 0.774, "gap_change_eV": -0.016, "conduction_edge": {"shift_eV": -0.073, "weight_kept_percent": 53, "on_the_dopant_percent": 2.6, "split_in_the_majority_spin_between": [{"shift_eV": -0.137, "weight_percent": 53}, {"shift_eV": 0.206, "weight_percent": 32}], "minority_spin_over_majority_eV": 0.128}, "valence_edge": {"shift_eV": -0.057, "weight_kept_percent": 85, "on_the_dopant_percent": 1.4, "split_in_the_majority_spin_between": [{"shift_eV": -0.076, "weight_percent": 60}, {"shift_eV": -0.03, "weight_percent": 25}], "minority_spin_over_majority_eV": 0.011}, "gap_between_the_cell's_filled_and_empty_bands_at_the_k_points_run_eV": 0.012, "next_valleys": [{"band": "conduction", "at": "L", "from_the_edge_when_undoped_eV": 0.421, "change_eV": 0.12}], "impurity_bands_in_the_gap": [{"spin": "minority", "mean_eV": 0.59, "range_eV": [0.04, 0.91], "filled_percent": 1, "on_the_dopant_percent": 12, "on_its_neighbours_percent": 33, "can_hold_electrons": 1}], "energies_looked_at_eV": [-1.1, 2.4], "notes": ["The cell's own gap is narrower than that between these edges, since other states lie between them."]}, "TASK, a meta-GGA made for band gaps": {"k_mesh": "6×6×6, through Γ", "spin": "It was started with a moment, and the array's moments are all parallel. An edge's level is the two spins' mean.", "outcome": "It gives no free carriers.", "moment_bohr_magnetons": {"cell": 1.0, "in_the_dopant's_sphere": 0.06, "in_its_neighbours'": 0.3}, "undoped_gap_eV": 1.106, "conduction_edge": {"note": "It isn't well defined, since the dopant spreads its weight over levels that lie well apart.", "split_in_the_majority_spin_between": [{"shift_eV": -0.188, "weight_percent": 45}, {"shift_eV": 0.167, "weight_percent": 38}, {"shift_eV": 0.484, "weight_percent": 8}]}, "valence_edge": {"shift_eV": -0.061, "weight_kept_percent": 86, "on_the_dopant_percent": 1.7, "minority_spin_over_majority_eV": -0.004}, "gap_between_the_cell's_filled_and_empty_bands_at_the_k_points_run_eV": 0.156, "next_valleys": [{"band": "conduction", "at": "L", "from_the_edge_when_undoped_eV": 0.541, "change_eV": null}], "impurity_bands_in_the_gap": [{"spin": "minority", "mean_eV": 0.92, "range_eV": [0.22, 1.26], "filled_percent": 0, "on_the_dopant_percent": 12, "on_its_neighbours_percent": 33, "can_hold_electrons": 1}], "energies_looked_at_eV": [-1.1, 2.8]}, "LAK, a meta-GGA made for gaps and bonding": {"k_mesh": "6×6×6, through Γ", "spin": "It was started with a moment, and the array's moments are all parallel. An edge's level is the two spins' mean.", "outcome": "It gives no free carriers.", "moment_bohr_magnetons": {"cell": 1.0, "in_the_dopant's_sphere": 0.07, "in_its_neighbours'": 0.27}, "undoped_gap_eV": 1.111, "conduction_edge": {"note": "It isn't well defined, since the dopant spreads its weight over levels that lie well apart.", "split_in_the_majority_spin_between": [{"shift_eV": -0.197, "weight_percent": 40}, {"shift_eV": 0.157, "weight_percent": 45}, {"shift_eV": 0.474, "weight_percent": 7}]}, "valence_edge": {"shift_eV": -0.043, "weight_kept_percent": 88, "on_the_dopant_percent": 1.7, "split_in_the_majority_spin_between": [{"shift_eV": -0.071, "weight_percent": 60}, {"shift_eV": 0.019, "weight_percent": 28}], "minority_spin_over_majority_eV": 0.0}, "gap_between_the_cell's_filled_and_empty_bands_at_the_k_points_run_eV": 0.152, "next_valleys": [{"band": "conduction", "at": "L", "from_the_edge_when_undoped_eV": 0.451, "change_eV": null}], "impurity_bands_in_the_gap": [{"spin": "minority", "mean_eV": 0.9, "range_eV": [0.21, 1.26], "filled_percent": 0, "on_the_dopant_percent": 12, "on_its_neighbours_percent": 32, "can_hold_electrons": 1}], "energies_looked_at_eV": [-1.1, 2.7]}, "agreement": "The methods agree on the number of free carriers. At the undoped lattice the gap narrows in HSE06 and r²SCAN."}, "run_times": ["PBEsol relaxation of a doped cell in VASP, 6 runs (64 atoms): 212 to 551 s each on 8 vCPUs (AMD EPYC).", "r²SCAN relaxation of a doped cell in VASP, 4 runs (54 to 64 atoms): 1,074 to 2,837 s each on 32 vCPUs (AMD EPYC).", "r²SCAN relaxation of a doped cell in VASP, 2 runs (54 to 64 atoms): 683 to 755 s each on 16 vCPUs (AMD EPYC).", "r²SCAN stress of the doped cell in VASP (54 atoms): 1,664 s on 32 vCPUs (AMD EPYC).", "r²SCAN stress of the undoped cell in VASP (54 atoms): 840 s on 16 vCPUs (AMD EPYC).", "r²SCAN bands of the doped cell in VASP (54 atoms): 2,074 s on 32 vCPUs (AMD EPYC).", "r²SCAN bands of the undoped cell in VASP (54 atoms): 972 s on 32 vCPUs (AMD EPYC).", "TASK bands of the doped cell in VASP (54 atoms): 1,979 s on 32 vCPUs (AMD EPYC).", "TASK bands of the undoped cell in VASP (54 atoms): 465 s on 32 vCPUs (AMD EPYC).", "LAK bands of the doped cell in VASP (54 atoms): 1,995 s on 32 vCPUs (AMD EPYC).", "LAK bands of the undoped cell in VASP (54 atoms): 408 s on 32 vCPUs (Intel Xeon).", "HSE06 bands of the doped cell in VASP (54 atoms): 7,716 s on 32 vCPUs (Intel Xeon).", "HSE06 bands of the undoped cell in VASP (54 atoms): 2,066 s on 32 vCPUs (AMD EPYC)."]}